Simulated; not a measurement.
{"formula": "Ho2Te5", "space_group": "Cmcm", "property": "electric field gradients and quadrupole couplings", "method": {"name": "r²SCAN+rVV10", "program": "our DFT code", "known_error": "In our tests on 74 crystals, 83 quadrupole couplings of various elements lay typically 10% from the measured ones, and within 25% four times in five, though small ones can be far off."}, "notes": ["The gradients are for atoms at rest. Vzz is the tensor's principal value of largest size. A site's number counts its element's sites in the structure's order.", "Spin–orbit coupling is left out, which can move the gradients at and beside Te. In our tests it moved some heavy elements' by next to nothing, and Bi's in Bi₂Se₃ by over half.", "In our tests on five metals of lanthanides with 4f in the core, each relaxed in both codes, our DFT code's and VASP's gradients at atoms other than the lanthanide and Pt differed by up to a quarter, and small ones and their asymmetries by more.", "The remaining notes are on the crystal's structure and ground state.", "Ho is calculated as trivalent, with its 4f electrons held in the core, so their moment and levels are left out. Its PAW file is pslibrary's, regenerated with an added f projector that was set by agreement with VASP.", "The ground state's values with spin–orbit coupling are our DFT code's without it, plus the changes that VASP finds in r²SCAN, since our DFT code can't add it with our PAW files that hold 4f electrons in the core."], "caution": "Some of these results are doubtful; see the notes after them.", "structure": {"cell": {"a": 4.349, "b": 43.189, "c": 4.331}, "sites": [["Ho", "4c", 0, 0.0991, 0.25], ["Ho", "4c", 0, 0.3072, 0.25], ["Te", "4c", 0, 0.1732, 0.25], ["Te", "4c", 0, 0.379, 0.25], ["Te", "4c", 0, 0.543, 0.25], ["Te", "4c", 0, 0.7502, 0.25], ["Te", "4c", 0, 0.9571, 0.25]], "relaxed_in": "r²SCAN+rVV10", "starting_structure": "a calculated one from the Materials Project"}, "values": {"sites": {"Ho1": {"Vzz_1e21_V_per_m2": null}, "Ho2": {"Vzz_1e21_V_per_m2": null}, "Te1": {"Vzz_1e21_V_per_m2": -9.65, "asymmetry": 0.04, "Vzz_axis": "along b (towards a neighbouring Ho)"}, "Te2": {"Vzz_1e21_V_per_m2": -5.48, "asymmetry": 0.09, "Vzz_axis": "along b (towards a neighbouring Ho)"}, "Te3": {"Vzz_1e21_V_per_m2": -56.2, "asymmetry": 0.08, "Vzz_axis": "along b"}, "Te4": {"Vzz_1e21_V_per_m2": -33.2, "asymmetry": 0.0, "Vzz_axis": "along b"}, "Te5": {"Vzz_1e21_V_per_m2": -55.7, "asymmetry": 0.11, "Vzz_axis": "along b"}}}, "ground_state": {"method": "r²SCAN+rVV10", "program": "our DFT code", "energy_above_hull_meV_per_atom": 15, "magnetic_order_without_4f_moments": "none"}, "notes_on_the_results": {"notes": ["In 10²¹ V/m², Vzz comes out as −2.79 (asymmetry 0.01) at Ho1 and −3.88 (asymmetry 0.04) at Ho2. That isn't given as a value, since the 4f electrons are frozen as a round shell, which leaves out their own gradient.", "At Te2, a coarser mesh of k-points changes the gradient by 10%.", "By Löwdin's projections, Te3's p orbital along the axis of Vzz holds 1.67 electrons, and the two across it 1.23 each on average; Te4's p orbital along the axis of Vzz holds 1.58 electrons, and the two across it 1.30 each on average; Te5's p orbital along the axis of Vzz holds 1.67 electrons, and the two across it 1.23 each on average. These counts move charge from anions to cations, so they compare only between sites with like neighbours, and to about 0.03 electron. In our tests such counts followed large changes of a gradient, but not always those of about 10%."]}, "run_times": {"this_property": ["Our DFT code, r²SCAN+rVV10 single point with electric field gradients, 2 runs (14 atoms): 25 s (240 k-points) and 30 s (484 k-points) on 16 vCPUs (AMD EPYC).", "Our DFT code, r²SCAN+rVV10 single point (14 atoms, 480 k-points): 43 s on 16 vCPUs (AMD EPYC).", "Together these used 26 vCPU-minutes."]}}